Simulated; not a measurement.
{"formula": "La7P5S", "space_group": "Cmcm", "property": "Bader charges", "method": {"name": "r²SCAN+rVV10, with Bader's analysis of the density", "program": "our DFT code", "known_error": "In our tests on over 100 crystals, our DFT code's and VASP's mean charges of an element differed by 0.01 e in the median, and by about 0.3 e at most, in perchlorates, where our DFT code's match a calculation with all the electrons."}, "notes": ["Sites are numbered by element in the order of the structure's list, and are given only where an element's atoms differ by 0.05 e or more.", "A Bader charge is not an oxidation state: in a salt it's usually smaller, and in an alloy it also counts how the atoms share the space.", "Our own script averages the atoms' charges, and gives any maximum of the density on a bond between two like atoms of a non-metal or metalloid to those atoms.", "Electrons between the atoms, as in an electride, count as an atom's unless the density has a maximum there.", "The remaining notes are on the crystal's structure and ground state.", "r²SCAN+rVV10 can give a metal moments that are too large, or that the real one lacks, and can choose the wrong order."], "caution": "The crystal's structure or ground state is in some doubt; see the notes after the results.", "structure": {"cell": {"a": 4.218, "b": 14.02, "c": 24.752}, "sites": [["La", "4c", 0, 0.4526, 0.25], ["La", "8f", 0, 0.0857, 0.6056], ["La", "8f", 0, 0.182, 0.1782], ["La", "8f", 0, 0.3617, 0.536], ["P", "4a", 0, 0, 0], ["P", "8f", 0, 0.274, 0.076], ["P", "8f", 0, 0.4518, 0.6473], ["S", "4c", 0, 0.8005, 0.25]], "relaxed_in": "r²SCAN+rVV10", "starting_structure": "a calculated one from the Alexandria database"}, "values": {"mean_charges_e": {"La": 1.5, "P": -1.8, "S": -1.53}, "charges_of_unlike_sites_e": {"La1": 1.37, "La2": 1.58, "La3": 1.38, "La4": 1.62, "P1": -1.76, "P2": -1.79, "P3": -1.84}, "mean_basin_volumes_Å3": {"La": 24.7, "P": 31.9, "S": 33.2}}, "ground_state": {"method": "r²SCAN+rVV10", "program": "our DFT code", "energy_above_hull_meV_per_atom": 80, "magnetic_order": "ferromagnetic", "kind_of_order_is_decided_in_this_method": false}, "notes_on_the_results": {"notes": ["The remaining notes are on the crystal's structure and ground state.", "The magnetic order is undecided, since a rougher run with opposed spins, which are slight within the atomic spheres, ended near or below parallel spins and wasn't followed up."]}, "run_times": {"this_property": ["Our DFT code, r²SCAN+rVV10 single point with Bader charges, 2 runs (26 atoms, 160 k-points, spin-polarised): 84 s to 5.5 min each on 16 vCPUs."]}}